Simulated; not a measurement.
{"formula": "Sr3Mg2Bi4", "space_group": "C2/m", "property": "plasma frequency and Fermi velocity", "method": {"name": "r²SCAN+rVV10", "program": "The DFT code and BoltzTraP2 26.3.1", "known_error": "In our tests on 28 metals, its plasma frequencies missed the measured ones by 13% in the median and were mostly too high, most of all in the magnets Fe and FeSn, at 1.7 and 2.6 times the measured."}, "notes": ["BoltzTraP2 interpolated the bands from 516 irreducible k-points. The sums over the Fermi surface are at 300 K, without spin–orbit coupling. The plasma frequency is Drude's, unscreened. All electrons are taken to have one mean free path λ, which isn't calculated. Correlations that make electrons heavier are left out."], "structure": {"cell": {"a": 14.62, "b": 4.584, "c": 10.176, "beta": 118.95}, "sites": [["Sr", "2a", 0, 0, 0], ["Sr", "4i", 0.379, 0, 0.2969], ["Mg", "4i", 0.3078, 0, 0.6385], ["Bi", "4i", 0.0835, 0, 0.3962], ["Bi", "4i", 0.3065, 0, 0.9242]], "relaxed_in": "r²SCAN+rVV10", "starting_structure": "a calculated one from the Alexandria database"}, "values": {"plasma_frequency_eV": 2.35, "rms_fermi_velocity_1e5_m_per_s": 3.37, "resistivity_times_mean_free_path_1e-16_ohm_m2": 33.1, "lowest_plasma_frequency_eV": 0.95, "highest_plasma_frequency_eV": 2.89, "resistivity_times_mean_free_path_along_best_axis_1e-16_ohm_m2": 21.6, "resistivity_times_mean_free_path_along_worst_axis_1e-16_ohm_m2": 160}, "ground_state": {"method": "r²SCAN+rVV10", "program": "dft", "energy_above_hull_meV_per_atom": 98, "magnetic_order": "none"}, "notes_on_the_results": {"notes": ["The plasma frequency is 2.89 eV at 9° from [10−1], 2.70 along b and 0.95 at 14° from [101], with a root mean square of 2.35. On their own k-mesh, these sums have 0.61 states per eV and atom at the Fermi level.", "The resistivity times λ is 21.6 × 10⁻¹⁶ Ω m² at 9° from [10−1], 26.2 along b and 160 at 14° from [101], with a harmonic mean of 33.1.", "The remaining notes are on the crystal's structure and ground state.", "Another structure of this formula, one from Alexandria in space group C2/m too but with its atoms arranged differently, lies 73 meV per atom below the crystal."]}, "run_times": {"this_property": ["r²SCAN+rVV10 single point with band energies, 5 runs (9 atoms, 144 k-points): from 11 s (bands at 72 k-points) to 31 s (bands at 320 k-points) on 16 vCPUs (Intel Xeon), summing to 1.9 min.", "BoltzTraP2, band interpolation and Boltzmann transport, 3 runs (9 atoms): from 2 s (3 bands, 72 irreducible k-points) to 3 s (4 bands, 516 irreducible k-points) on 4 vCPUs (AMD EPYC), summing to 8 s.", "Together these used 32 vCPU-minutes."]}}